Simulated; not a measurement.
{"formula": "Ca2Pt2Cu", "space_group": "C2/c", "property": "optical response and colour of a metal", "method": {"name": "r²SCAN", "program": "dft", "known_error": "In our tests on 21 metals, its reflectance near 633 nm missed the measured one by 4 percentage points in the median, but by 19 to 28 in copper, TiN and AuAl₂, and in an earlier test by 38 in VN."}, "notes": ["The spectrum is that of independent particles, without local fields or spin–orbit coupling. The free electrons' damping isn't calculated, but taken as 0.1 eV. The transitions between bands are smeared by 0.1 eV, and their lifetimes, which would smooth peaks and dips, are left out.", "A reflectance is a flat surface's at normal incidence, and the colour is that of its mirror reflection in daylight. They and ε are means over polarisations. The film is free-standing and has that mean ε, and the sunlight is AM1.5G. The sphere is far smaller than the wavelength, and a value for a range is a mean over photon energy.", "r²SCAN puts the filled d bands of Cu too high, so any transitions from them begin too low, in a true metal by some tenths of an eV.", "The lowest plasmon is taken as the first energy at which ε₁ rises through zero with an ε₂ under 2, or under 5 if that zero is sharp."], "caution": "The crystal's structure or ground state is in some doubt; see the notes after the results.", "structure": {"cell": {"a": 9.64, "b": 5.5, "c": 7.905, "beta": 103.76}, "sites": [["Ca", "8f", 0.1512, 0.1359, 0.1528], ["Pt", "8f", 0.1284, 0.3676, 0.5045], ["Cu", "4e", 0, 0.6357, 0.25]], "relaxed_in": "r²SCAN", "starting_structure": "a calculated one from the Alexandria database"}, "values": {"unscreened_plasma_energy_of_free_electrons_eV": 3.66, "least_unscreened_plasma_energy_over_polarisations_eV": 3.28, "polarisation_of_plasmon_and_onset": "in the direction in which the crystal conducts best", "lowest_plasmon_eV": null, "interband_onset_eV": null, "reflectance_percent": {"450 nm": 45, "550 nm": 44, "633 nm": 46, "650 nm": 46}, "permittivity_at_633_nm": {"ε1": 0.6, "ε2": 14}, "interband_ε2": {"0.5 eV": 44, "0.75 eV": 39, "1 eV": 23, "1.25 eV": 16, "1.5 eV": 15, "2 eV": 14, "3 eV": 10, "5 eV": 7.6}, "colour_CIELAB": {"L*": 73, "a*": 2, "b*": 0, "C*": 2}, "sunlight_absorbed_by_an_opaque_piece_percent": 48, "daylight_through_a_10_nm_film_percent": 34, "width_of_hyperbolic_range_eV": 0.0, "absorption_of_a_small_sphere_in_water_um2_per_um3": {"400 to 700 nm": 19, "700 to 1350 nm": 8.1}, "mean_interband_ε2_from_800_to_2500_nm": 26}, "ground_state": {"method": "r²SCAN", "program": "dft", "energy_above_hull_meV_per_atom": 27, "magnetic_order": "none"}, "notes_on_the_results": {"notes": ["The free electrons' plasma energy is 3.66 eV (4.0 at 15° from a, 3.6 along b and 3.3 at 29° from c). The plasmon is given for light polarised in the direction in which the crystal conducts best. That polarisation's ε₁ first rises through zero at 2.28 eV, but with an ε₂ of 14 that is too damped to count as a plasmon. That polarisation has no plasmon up to 24 eV.", "For light polarised in the direction in which the crystal conducts best, the ε₂ of the transitions between bands is already over 1 at 0.3 eV, the lowest energy that is looked at, so no onset is given.", "At 633 nm, by axis, ε is −3.0 + 18i at 21° from c, 1.4 + 11i along b and 3.3 + 13i at 35° from a. Depending on the polarisation, the reflectance runs from 41 to 55%, a contrast of 14 points.", "The absorption of a small sphere of it in water has no strong, clear peak between 0.5 and 5 eV, but rises to 72 μm² per μm³ by 5 eV. The sphere's plasmon needs ε₁ near −3.5 and a small ε₂.", "From 1.13 eV to 4.99 eV, ε₁ is negative for one polarisation and positive for another, and that is the widest of several such stretches. But to count as hyperbolic it has to be larger in size than ε₂ in both, and no such range is 0.05 eV wide. Within that stretch it comes nearest at 3.27 eV, where ε is −3.6 + 9.3i at 30° from a and 3.1 + 7.9i along b.", "The remaining notes are on the crystal's structure and ground state.", "The crystal lies 27 meV per atom above another structure of this formula, one from Alexandria in space group Immm."]}, "run_times": {"this_property": ["r²SCAN single point with independent-particle optics (10 atoms, 300 k-points, 150-point k-mesh for the optics, 175 bands, k·p interpolation between the k-points): 97 s on 16 vCPUs (Intel Xeon)."]}}